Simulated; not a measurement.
{"material": "Ir(001) on MgO(110) (rock salt structure)", "family": "metal films on oxides and halides", "design": {"metal": "Ir(001)", "substrate": "MgO(110)"}, "interface": "Ir(001) on MgO(110) (rock salt structure)", "metal_structure": "fcc", "model": "A clean film on a clean face, at 0 K. It is strained to a common cell with at least six of its atoms to a layer, and never to a smaller one or a multiple of that, even where the two lattices match, so it usually meets the face at many different sites. The work of adhesion is the work to part them, or twice the metal's surface energy if that is less. The contact angle follows from it by the Young–Dupré equation.", "method": "r²SCAN+rVV10 with PAW at 450 eV, in the DFT code. The learned potential PET-MAD searched for the face's reconstruction and the film's placing, and DFT relaxed the lowest that it found, with the ceramic's lower half held and the film's outer layers rigid. There is no dipole correction. Each material's crystal and surface energy, and an insulator's band edges, were calculated once beforehand, and aren't among this design's timed runs.", "check_against_measurements": {"summary": "The work of adhesion was compared with published wetting, mostly read at second hand (Harding 1970, Ogino 1973, Li 1992, Gladkikh 2015, and others). Nearly all is of liquid drops, whose works were divided by 0.78, the median ratio of the liquids' measured tensions to the calculated surface energies. On 46 pairs, changes were 0.73 J/m² off, against 0.84 for predicting none, but changes of substrate alone were no better than predicting none, and Fe, Co and Ni on silica came out about 1 J/m² too low. So the least change is supported only for a change of metal. A single contact angle, fitted to all pairs, does better, at 0.60. Pairs that reacted in the laboratory were left out, though some are allowed here, such as Ti on MgO. The angle was not scored, and the height and the barrier are unchecked. Three pairs that were found later, on Y₂O₃ and BaTiO₃, were missed by 0.4 to 0.6 J/m², and leave those figures nearly as they are. Only 16 of the listed crystals were compared, so the rest are unchecked, as are films of Sb, Bi and compounds.", "properties": {"work of adhesion": {"bar": "missed, with an error in a change of 0.73 J/m² where at most 0.45 was allowed, and 73% of signs right where 80% were needed", "least_change_taken_as_resolved": "0.8 J/m²"}}, "failed": {"a work of adhesion's change between two substrates": "an error in a change of 0.68 J/m², against a bar of 0.45 and 0.60 for predicting no change"}}, "work_of_adhesion_J_per_m2": 2.17, "work_to_part_J_per_m2": 2.17, "work_to_part_before_sides_relax_J_per_m2": 2.53, "work_to_part_by_PET_MAD_J_per_m2": 1.48, "given_back_as_sides_relax_J_per_m2": {"film": 0.22, "ceramic": 0.14}, "contact_angle_degrees": 113, "metal_surface_energy_J_per_m2": 3.55, "ceramic_surface_energy_mean_of_both_faces_J_per_m2": 2.67, "first_layer_above_highest_ceramic_atom_angstrom": 2.18, "first_layer_to_nearest_ceramic_atom": {"Ir–O": {"least_angstrom": 2.13, "mean_angstrom": 2.66, "film_atoms": 10, "film_atoms_near_the_least": 4, "near_means_within_angstrom": 0.35}, "Ir–Mg": {"least_angstrom": 2.55, "mean_angstrom": 2.74, "film_atoms": 10, "film_atoms_near_the_least": 8, "near_means_within_angstrom": 0.35}}, "in_the_top_angstrom_of_a_cell_of_the_bare_face": "1 O and 1 Mg", "area_angstrom2": 74.7, "film_principal_strains": [0.038, -0.0214], "angle_as_laid_between_film_shortest_in_plane_bond_and_face_shortest_repeat_degrees": 27.9, "k_mesh": [4, 2, 1], "electron_barrier_with_HSE06_edges_eV": 3.42, "ceramic_HSE06_gap_on_its_mesh_eV": 6.61, "barrier_range_over_the_middle_atoms_eV": 0.34, "barrier_definition": "The bulk's HSE06 conduction edge, lined up on the electrostatic potential at the slab's middle atoms, less the slab's r²SCAN+rVV10 Fermi level. The range is the span of those atoms' line-ups. That span is between single sites of a thin, relaxed slab, and isn't the mean's error. In 173 test designs the innermost atoms alone moved the mean by at most about 0.25 eV.", "bulk_HSE06_and_r2SCAN_edges_seconds_on_16_CPUs": 3, "structure_relaxed_by_PET_MAD": {"cell_angstrom": [[5.933, 0.0, 0.0], [0.0, 12.586, 0.0], [0.0, 0.0, 26.326]], "elements": ["O", "O", "O", "O", "O", "O", "Mg", "Mg", "Mg", "Mg", "Mg", "Mg", "O", "O", "O", "O", "O", "O", "Mg", "Mg", "Mg", "Mg", "Mg", "Mg", "O", "O", "O", "O", "O", "O", "Mg", "Mg", "Mg", "Mg", "Mg", "Mg", "O", "O", "O", "O", "O", "O", "Mg", "Mg", "Mg", "Mg", "Mg", "Mg", "O", "O", "O", "O", "O", "O", "Mg", "Mg", "Mg", "Mg", "Mg", "Mg", "O", "O", "O", "O", "O", "O", "Mg", "Mg", "Mg", "Mg", "Mg", "Mg", "Ir", "Ir", "Ir", "Ir", "Ir", "Ir", "Ir", "Ir", "Ir", "Ir", "Ir", "Ir", "Ir", "Ir", "Ir", "Ir", "Ir", "Ir", "Ir", "Ir", "Ir", "Ir", "Ir", "Ir", "Ir", "Ir", "Ir", "Ir", "Ir", "Ir", "Ir", "Ir", "Ir", "Ir", "Ir", "Ir", "Ir", "Ir", "Ir", "Ir"], "positions_angstrom": [[5.93, 2.1, 5.5], [5.93, 6.295, 5.5], [5.93, 10.49, 5.5], [2.964, 2.1, 5.5], [2.964, 6.295, 5.5], [2.964, 10.49, 5.5], [5.93, 12.585, 5.569], [5.93, 4.195, 5.569], [5.93, 8.39, 5.569], [2.964, 12.585, 5.569], [2.964, 4.195, 5.569], [2.964, 8.39, 5.569], [1.481, 0.0, 6.916], [1.481, 4.196, 6.916], [1.481, 8.391, 6.916], [4.448, 0.0, 6.916], [4.448, 4.196, 6.916], [4.448, 8.391, 6.916], [1.482, 2.097, 6.87], [1.482, 6.293, 6.87], [1.482, 10.488, 6.87], [4.449, 2.097, 6.87], [4.449, 6.293, 6.87], [4.449, 10.488, 6.87], [0.0, 2.098, 8.44], [0.0, 6.293, 8.44], [0.0, 10.488, 8.44], [2.966, 2.098, 8.44], [2.966, 6.293, 8.44], [2.966, 10.488, 8.44], [0.0, 0.0, 8.44], [0.0, 4.195, 8.44], [0.0, 8.39, 8.44], [2.966, 0.0, 8.44], [2.966, 4.195, 8.44], [2.966, 8.39, 8.44], [1.471, 0.01, 9.855], [1.482, 4.191, 9.944], [1.501, 8.384, 9.909], [4.434, 0.008, 9.909], [4.451, 4.202, 9.945], [4.463, 8.382, 9.855], [1.47, 2.105, 9.903], [1.499, 6.274, 9.915], [1.484, 10.497, 9.866], [4.436, 2.117, 9.915], [4.464, 6.286, 9.901], [4.45, 10.479, 9.866], [5.877, 2.088, 11.436], [5.99, 6.306, 11.435], [5.935, 10.49, 11.345], [2.923, 2.107, 11.437], [3.011, 6.288, 11.436], [2.969, 10.489, 11.344], [5.875, 12.573, 11.402], [5.934, 4.196, 11.508], [5.992, 8.403, 11.399], [2.9, 12.575, 11.394], [2.965, 4.196, 11.538], [3.039, 8.402, 11.397], [1.396, -0.05, 12.684], [1.451, 4.269, 12.933], [1.64, 8.458, 12.862], [4.294, -0.063, 12.86], [4.477, 4.132, 12.933], [4.543, 8.441, 12.688], [1.4, 1.972, 12.835], [1.576, 6.41, 12.893], [1.489, 10.515, 12.734], [4.358, 1.989, 12.895], [4.533, 6.409, 12.834], [4.452, 10.464, 12.734], [7.061, 11.137, 15.221], [4.77, 9.872, 15.227], [8.228, 8.657, 14.955], [5.957, 13.711, 15.192], [9.543, 12.354, 14.956], [7.171, 17.346, 14.998], [4.669, 16.247, 15.002], [8.326, 14.878, 15.231], [5.879, 19.882, 15.19], [9.444, 18.715, 15.232], [8.88, 10.504, 16.982], [6.548, 9.226, 17.002], [4.061, 8.006, 16.978], [7.774, 13.0, 16.975], [5.282, 11.786, 17.003], [8.882, 16.797, 17.005], [6.483, 15.567, 16.98], [4.177, 14.312, 17.004], [7.654, 19.284, 17.004], [5.349, 18.027, 16.978], [7.101, 11.136, 18.908], [4.728, 9.877, 18.908], [8.288, 8.619, 18.908], [5.915, 13.653, 18.908], [9.474, 12.394, 18.908], [7.101, 17.429, 18.908], [4.728, 16.17, 18.908], [8.288, 14.911, 18.908], [5.915, 19.946, 18.908], [9.474, 18.687, 18.908], [8.881, 10.506, 20.826], [6.508, 9.248, 20.826], [4.135, 7.989, 20.826], [7.694, 13.024, 20.826], [5.321, 11.765, 20.826], [8.881, 16.799, 20.826], [6.508, 15.541, 20.826], [4.135, 14.282, 20.826], [7.694, 19.316, 20.826], [5.321, 18.058, 20.826]]}, "structure_relaxed_by_DFT": {"cell_angstrom": [[5.933, 0.0, 0.0], [0.0, 12.586, 0.0], [0.0, 0.0, 26.326]], "elements": ["O", "O", "O", "O", "O", "O", "Mg", "Mg", "Mg", "Mg", "Mg", "Mg", "O", "O", "O", "O", "O", "O", "Mg", "Mg", "Mg", "Mg", "Mg", "Mg", "O", "O", "O", "O", "O", "O", "Mg", "Mg", "Mg", "Mg", "Mg", "Mg", "O", "O", "O", "O", "O", "O", "Mg", "Mg", "Mg", "Mg", "Mg", "Mg", "O", "O", "O", "O", "O", "O", "Mg", "Mg", "Mg", "Mg", "Mg", "Mg", "O", "O", "O", "O", "O", "O", "Mg", "Mg", "Mg", "Mg", "Mg", "Mg", "Ir", "Ir", "Ir", "Ir", "Ir", "Ir", "Ir", "Ir", "Ir", "Ir", "Ir", "Ir", "Ir", "Ir", "Ir", "Ir", "Ir", "Ir", "Ir", "Ir", "Ir", "Ir", "Ir", "Ir", "Ir", "Ir", "Ir", "Ir", "Ir", "Ir", "Ir", "Ir", "Ir", "Ir", "Ir", "Ir", "Ir", "Ir", "Ir", "Ir"], "positions_angstrom": [[5.93, 2.1, 5.5], [5.93, 6.295, 5.5], [5.93, 10.49, 5.5], [2.964, 2.1, 5.5], [2.964, 6.295, 5.5], [2.964, 10.49, 5.5], [5.93, 12.585, 5.569], [5.93, 4.195, 5.569], [5.93, 8.39, 5.569], [2.964, 12.585, 5.569], [2.964, 4.195, 5.569], [2.964, 8.39, 5.569], [1.481, 0.0, 6.916], [1.481, 4.196, 6.916], [1.481, 8.391, 6.916], [4.448, 0.0, 6.916], [4.448, 4.196, 6.916], [4.448, 8.391, 6.916], [1.482, 2.097, 6.87], [1.482, 6.293, 6.87], [1.482, 10.488, 6.87], [4.449, 2.097, 6.87], [4.449, 6.293, 6.87], [4.449, 10.488, 6.87], [0.0, 2.098, 8.44], [0.0, 6.293, 8.44], [0.0, 10.488, 8.44], [2.966, 2.098, 8.44], [2.966, 6.293, 8.44], [2.966, 10.488, 8.44], [0.0, 0.0, 8.44], [0.0, 4.195, 8.44], [0.0, 8.39, 8.44], [2.966, 0.0, 8.44], [2.966, 4.195, 8.44], [2.966, 8.39, 8.44], [1.468, 0.008, 9.876], [1.482, 4.192, 9.942], [1.502, 8.385, 9.912], [4.43, 0.006, 9.912], [4.449, 4.197, 9.942], [4.465, 8.383, 9.874], [1.468, 2.104, 9.892], [1.498, 6.281, 9.9], [1.483, 10.492, 9.856], [4.434, 2.109, 9.902], [4.464, 6.286, 9.891], [4.45, 10.484, 9.856], [5.882, 2.081, 11.422], [5.982, 6.309, 11.419], [5.933, 10.488, 11.334], [2.912, 2.098, 11.427], [3.018, 6.293, 11.424], [2.967, 10.487, 11.343], [5.879, 12.575, 11.401], [5.932, 4.196, 11.468], [5.986, 8.4, 11.398], [2.888, 12.577, 11.393], [2.963, 4.196, 11.503], [3.046, 8.398, 11.393], [1.384, -0.073, 12.741], [1.443, 4.285, 12.898], [1.631, 8.441, 12.84], [4.299, -0.049, 12.841], [4.482, 4.113, 12.894], [4.551, 8.456, 12.736], [1.4, 1.999, 12.822], [1.57, 6.393, 12.851], [1.481, 10.481, 12.701], [4.361, 2.002, 12.855], [4.529, 6.384, 12.821], [4.454, 10.493, 12.704], [7.086, 11.139, 15.146], [4.745, 9.872, 15.157], [8.218, 8.639, 14.931], [5.951, 13.718, 15.138], [9.558, 12.383, 14.939], [7.17, 17.348, 14.965], [4.669, 16.248, 14.964], [8.328, 14.886, 15.204], [5.888, 19.879, 15.131], [9.442, 18.71, 15.202], [8.883, 10.503, 16.923], [6.546, 9.259, 16.92], [4.073, 7.998, 16.917], [7.768, 13.006, 16.914], [5.293, 11.752, 16.923], [8.886, 16.797, 16.94], [6.488, 15.561, 16.914], [4.173, 14.294, 16.949], [7.662, 19.298, 16.948], [5.349, 18.033, 16.912], [7.105, 11.134, 18.844], [4.732, 9.875, 18.844], [8.292, 8.617, 18.844], [5.919, 13.651, 18.844], [9.478, 12.392, 18.844], [7.105, 17.427, 18.844], [4.732, 16.168, 18.844], [8.292, 14.909, 18.844], [5.919, 19.944, 18.844], [9.478, 18.685, 18.844], [8.885, 10.504, 20.761], [6.512, 9.246, 20.761], [4.139, 7.987, 20.761], [7.698, 13.022, 20.761], [5.325, 11.763, 20.761], [8.885, 16.797, 20.761], [6.512, 15.539, 20.761], [4.139, 14.28, 20.761], [7.698, 19.314, 20.761], [5.325, 18.056, 20.761]]}, "run_times": ["search of a film's placings with PET-MAD (112 atoms): 97 s on 16 vCPUs (AMD EPYC).", "r²SCAN+rVV10 relaxation of a slab, 5 runs (40 to 112 atoms): 20 to 481 s each on 16 vCPUs (AMD EPYC, Intel Xeon).", "r²SCAN+rVV10 levels of a slab (112 atoms): 58 s on 16 vCPUs (AMD EPYC)."]}